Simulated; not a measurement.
{"formula": "KAlF4", "space_group": "P2_1/m", "property": "Bader charges", "method": {"name": "r²SCAN, with Bader's analysis of the density", "program": "our DFT code", "known_error": "In our tests on over 100 crystals, our DFT code's and VASP's mean charges of an element differed by 0.01 e in the median, and by about 0.3 e at most, in perchlorates, where our DFT code's match a calculation with all the electrons."}, "notes": ["A Bader charge is not an oxidation state: in a salt it's usually smaller, and in an alloy it also counts how the atoms share the space.", "Our own script averages the atoms' charges, and gives any maximum of the density on a bond between two like atoms of a non-metal or metalloid to those atoms.", "The remaining notes are on the crystal's structure and ground state.", "The gap of a halide in r²SCAN is typically 25 to 35% too narrow, by our tests."], "values": {"mean_charges_e": {"K": 0.91, "Al": 2.65, "F": -0.89}, "mean_basin_volumes_Å3": {"K": 18.8, "Al": 3.0, "F": 14.4}}, "structure": {"cell": {"a": 6.411, "b": 7.239, "c": 7.344, "beta": 106.63}, "sites": [["K", "2e", 0.4458, 0.25, 0.3619], ["K", "2e", 0.4629, 0.25, 0.8643], ["Al", "2a", 0, 0, 0], ["Al", "2c", 0, 0, 0.5], ["F", "2e", 0.9471, 0.25, 0.9624], ["F", "2e", 0.9549, 0.25, 0.5138], ["F", "4f", 0.0052, 0.0266, 0.2513], ["F", "4f", 0.2841, 0.0333, 0.5768], ["F", "4f", 0.2822, 0.039, 0.064]], "relaxed_in": "r²SCAN", "starting_structure": "a measured one from the Crystallography Open Database"}, "ground_state": {"method": "r²SCAN", "program": "our DFT code", "energy_above_hull_meV_per_atom": 0, "magnetic_order": "none"}, "notes_on_the_results": {"notes": ["The basins leave out 3% of the cell, where the density is under 0.001 electrons per bohr³."]}, "run_times": {"this_property": ["Our DFT code, r²SCAN single point with Bader charges (24 atoms, 120 k-points): 9 s on 16 vCPUs (AMD EPYC)."]}}